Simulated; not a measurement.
{"formula": "LaCr4Al8", "space_group": "I4/mmm", "property": "relaxed structure and formation energy", "method": {"name": "r²SCAN", "program": "dft", "known_error": "On magnetic metals in our tests, it missed measured formation enthalpies by 0.08 eV per atom and volumes by 2% on average."}, "notes": ["A learned potential took the relaxation's first steps, and DFT finished it. No distortion of lower symmetry was looked for, except any that an order of spins or orbitals brings, so the crystal may be unstable against one.", "The hull is built from a list of measured and predicted phases of these elements, in the same method. Most of those were relaxed by a learned potential and then loosely by DFT, which in a few left the potential's cell as it was.", "In our tests the cohesive energies of 22 transition metals missed by 0.4 eV per atom on average, and a compound carries its elements' errors in proportion.", "The states at the Fermi level are averaged over about 0.1 eV.", "A label such as Al1 counts that element's sites, in the structure's order.", "Our list of phases has no other structure of this formula, so none was compared.", "r²SCAN puts the magnetic metals Cr, Fe and Co too low in energy beside many of their compounds, so one that has been made can seem unstable, most of all where that element is among its competing phases. In our tests, the formation energies of CoSb, Co₂P, Zr₂Co, HfCo₂, FeGe, FeSi and Cr₃Si lay about 0.1 to 0.2 eV per atom above measured ones, but those of Pt's alloys with Cr or Fe (CrPt₃, FePt, FePt₃ and Fe₃Pt) lay about as far below.", "r²SCAN can give a metal moments that are too large, or that the real one lacks, and can choose the wrong order."], "structure": {"cell": {"a": 9.152, "c": 5.231}, "sites": [["La", "2a", 0, 0, 0], ["Cr", "8f", 0.25, 0.25, 0.25], ["Al", "8i", 0.3518, 0, 0], ["Al", "8j", 0.2708, 0.5, 0]], "relaxed_in": "r²SCAN", "before_relaxation": {"source": "a calculated one from the Materials Project", "space_group": "I4/mmm", "cell": {"a": 9.073, "c": 5.06}, "sites": [["La", "2a", 0, 0, 0], ["Cr", "8f", 0.25, 0.25, 0.25], ["Al", "8i", 0.3435, 0, 0], ["Al", "8j", 0.2723, 0.5, 0]]}}, "values": {"formation_energy_eV_per_atom": -0.294, "energy_above_hull_meV_per_atom": 9, "cohesive_energy_eV_per_atom": 3.88, "band_gap_eV": 0.0, "states_at_fermi_level_per_eV_per_atom": 0.27, "unenhanced_sommerfeld_coefficient_mJ_per_K2_per_mol_of_atoms": 0.63, "density_g_per_cm3": 4.27, "volume_Å3_per_atom": 16.85, "magnetic_order": "antiferromagnetic", "kind_of_order_is_decided_in_this_method": true, "net_moment_μB_per_formula_unit": 0.0, "dimensions_of_bonding": 3, "is_polar": false, "nearest_neighbours_Å": {"Cr–Cr": 2.62, "Cr–Al": 2.64, "Al–Al": 2.71, "La–Al": 3.22}, "neighbours": {"La": "12 Al (4 at 3.22 and 8 at 3.35 Å) and 8 Cr at 3.49 Å", "Cr": "2 Cr at 2.62 Å, 8 Al (4 at 2.64 and 4 at 2.80 Å) and 2 La at 3.49 Å [icosahedron]", "Al1": "9 Al (5 at 2.71 to 2.85 and 4 at 3.24 Å), 4 Cr at 2.80 Å and 1 La at 3.22 Å", "Al2": "4 Cr at 2.64 Å, 6 Al (2 at 2.83, 2 at 2.85 and 2 at 2.97 Å) and 2 La at 3.35 Å [distorted icosahedron]"}, "lowest_mixture_of_other_formulas": [{"formula": "CrAl", "space_group": "Pm-3m", "share_of_atoms": 0.538, "formation_energy_eV_per_atom": -0.232, "structure_is_by_analogy": true}, {"formula": "LaAl3", "space_group": "P6_3/mmc", "share_of_atoms": 0.308, "formation_energy_eV_per_atom": -0.481, "structure_is_from": "the Materials Project"}, {"formula": "CrAl3", "space_group": "I4/mmm", "share_of_atoms": 0.154, "formation_energy_eV_per_atom": -0.201, "structure_is_from": "the Materials Project"}], "energy_above_that_mixture_meV_per_atom": 9}, "notes_on_the_results": {"notes": ["The formation energy is relative to double hcp La, antiferromagnetic bcc Cr and fcc Al.", "The relaxed crystal is itself among the listed phases, one from the Materials Project, and the Materials Project or the COD lists a sample in its space group."]}, "run_times": {"relaxation_and_ground_state": ["r²SCAN single point, 11 runs: from 13 s (13 atoms, 180 k-points, spin-polarised, light settings) to 92 s (13 atoms, 500 k-points, spin-polarised) on 4 vCPUs, summing to 7.8 min.", "r²SCAN single point, 15 runs (spin-polarised, light settings): from 8 s to 94 s (both of those: 26 atoms, 128 k-points) on 16 vCPUs, summing to 6.1 min.", "r²SCAN single point (26 atoms, 192 k-points, spin-polarised): 6 s on one H100 GPU.", "r²SCAN relaxation, 2 runs (13 atoms, spin-polarised): 96 s (180 k-points, 4 steps) and 2.8 min (160 k-points, 7 steps) on 4 vCPUs (Intel Xeon Platinum 8488C).", "r²SCAN relaxation (26 atoms, 90 k-points, spin-polarised, 5 steps): 13 s on one H100 GPU.", "r²SCAN relaxation (26 atoms, 100 k-points, spin-polarised, 8 steps): 5.1 min on 16 vCPUs (AMD EPYC).", "r²SCAN single point with band energies (26 atoms, 192 k-points, bands at 78 k-points, spin-polarised): 9 s on one H100 GPU.", "Together these used 3.8 vCPU-hours and 29 s of an H100."]}}